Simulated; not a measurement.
{"formula": "BaNi9P5", "space_group": "P6_3/mmc", "property": "surface energy and work function", "of": {"face": "(1 0 -1 0)", "terminations": ["2 P, with 2 Ni at 0.58 Å beneath it as cut", "2 Ni, with 2 P at 0.73 Å beneath it as cut"]}, "method": {"name": "r²SCAN on a slab", "program": "dft", "known_error": "In our r²SCAN tests, work functions were 0.2 eV too low on average and up to 0.7 (37 faces of 16 crystals), and five elements' mean surface energies within 21% of measurement; compounds' are untested."}, "notes": ["The slab has no spin, so any moment that Ni would take up at the face is left out.", "The surface stress is rough: in our test on one face of a metal, it went from 0.8 to 1.9 N/m with the mesh and the thickness.", "The cut breaks 17.2 Ni–P (2.14 to 2.34 Å), 11.4 Ni–Ni (2.51 to 2.54 Å) and 2.9 Ba–P (3.34 Å) bonds per nm², for the two new faces together.", "The slab's two sides differ, so its energy and stress are their means, and any pair of numbers is in the order of the terminations.", "The slab is bare and stoichiometric. A learned potential (PET-OMat) chose its cut and starting positions, from which r²SCAN relaxed it, with its middle held. A reconstruction may have been missed, and no other thickness was tried."], "values": {"mean_surface_energy_J_per_m2": 1.58, "work_function_eV": [3.68, 4.62], "mean_tensile_surface_stress_averaged_over_directions_N_per_m": 1.0, "outer_atoms_move_out_from_slab_middle_A": [{"P": 0.11}, {"Ni": -0.1}]}, "structure": {"cell": {"a": 6.469, "c": 10.806}, "sites": [["Ba", "2a", 0, 0, 0], ["Ni", "6h", 0.2033, 0.4066, 0.25], ["Ni", "12k", 0.4643, 0.9286, 0.6077], ["P", "4f", "1/3", "2/3", 0.0609], ["P", "6h", 0.8245, 0.649, 0.25]], "relaxed_in": "r²SCAN", "starting_structure": "a calculated one from the Materials Project", "slab": {"atoms": 60, "thickness_A": 11.2, "surface_cell": {"a": 6.47, "b": 10.81, "gamma": 90.0}}}, "ground_state": {"method": "r²SCAN", "program": "dft", "energy_above_hull_meV_per_atom": 0, "magnetic_order": "none"}, "notes_on_the_results": {"notes": ["Relaxing forms new P–P bonds of 2.25 Å.", "Another cut of this face gives 1.64 J/m², as the mean of its two sides.", "Another cut of this face gives 1.64 J/m²."]}, "run_times": {"this_property": ["The learned potential PET-OMat, first guess at the structure, which DFT may not use (30 atoms): 8 s on 4 vCPUs (AMD EPYC).", "The learned potential PET-OMat, screening and relaxations of candidate slabs, 4 runs: from 65 s (at most 112 atoms, 1 face) to 3.6 min (at most 152 atoms, 8 faces) on 16 vCPUs (Intel Xeon), summing to 7.8 min.", "r²SCAN relaxation in a fixed cell, 7 runs (cell with vacuum): from 32 s (30 atoms, 36 k-points, 4 steps) to 6.9 min (90 atoms, 18 k-points, 5 steps) on 16 vCPUs (Intel Xeon), summing to 22 min.", "r²SCAN single point, 11 runs: from 33 s (30 atoms, 486 k-points) to 14 min (90 atoms, 45 k-points, cell with vacuum) on 16 vCPUs (Intel Xeon), summing to 43 min.", "Together these used 20 vCPU-hours.", "These runs were for 7 cuts of its faces together."]}}